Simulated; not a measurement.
{"formula": "LaAg2PuO2Te2", "space_group": "P4mm", "property": "electric field gradients and quadrupole couplings", "method": {"name": "r²SCAN", "program": "dft", "known_error": "In our tests on 74 crystals, none a known magnet or with a U, 83 quadrupole couplings lay typically 10% from the measured ones, but small ones can be far off, and in four salts with nearly degenerate d orbitals Fe's Mössbauer splittings were mostly 1.6 to 3 times too large."}, "notes": ["The gradients are for atoms at rest. Vzz is the tensor's principal value of largest size. A coupling is the size of eQVzz/h, for the isotope's tabulated quadrupole moment Q (Stone, IAEA, INDC(NDS)-0833, 2021). A site's number counts its element's sites in the structure's order.", "Spin–orbit coupling is left out, which can move the gradients at and beside Pu and Te. In our tests it moved some heavy elements' by next to nothing, and Bi's in Bi₂Se₃ by over half.", "The remaining notes are on the crystal's structure and ground state.", "A partly filled 5f shell has several states in r²SCAN, and a calculation can end in one that is up to 0.1 eV per atom above the lowest, with another gap and another ranking of the magnetic orders.", "r²SCAN puts the filled 5f levels of plutonium too high and the empty ones too low, so the real gap may be much wider than r²SCAN's.", "r²SCAN can choose the wrong magnetic order, or give one to a crystal that really has none."], "caution": "The crystal's structure or ground state is in some doubt; see the notes after the results.", "structure": {"cell": {"a": 4.178, "c": 10.01}, "sites": [["Ag", "2c", 0.5, 0, 0], ["La", "1a", 0, 0, 0.3875], ["Pu", "1b", 0.5, 0.5, 0.6194], ["O", "2c", 0.5, 0, 0.5077], ["Te", "1a", 0, 0, 0.7997], ["Te", "1b", 0.5, 0.5, 0.2023]], "relaxed_in": "r²SCAN", "starting_structure": "a calculated one from the Open Quantum Materials Database"}, "values": {"sites": {"Ag": {"Vzz_1e21_V_per_m2": -1.77, "asymmetry": 0.29}, "La": {"Vzz_1e21_V_per_m2": 11.5, "asymmetry": 0.06, "Vzz_axis": "along c", "isotope": "139La", "quadrupole_coupling_size_MHz": 57.3, "highest_NQR_line_MHz": 12.3}, "Pu": {"Vzz_1e21_V_per_m2": null}, "O": {"Vzz_1e21_V_per_m2": 0.92, "asymmetry": 0.01, "isotope": "17O", "quadrupole_coupling_size_MHz": 0.571, "highest_NQR_line_MHz": 0.171}, "Te1": {"Vzz_1e21_V_per_m2": 18.4, "asymmetry": 0.01}, "Te2": {"Vzz_1e21_V_per_m2": 19.7, "asymmetry": 0.01}}}, "ground_state": {"method": "r²SCAN", "program": "dft", "energy_above_hull_meV_per_atom": 10, "magnetic_order": "antiferromagnetic"}, "notes_on_the_results": {"notes": ["In 10²¹ V/m², Vzz comes out as +13.2 (asymmetry 0.39) at Pu. That isn't given as a value, since the f shell may be partly filled, and this calculation can't be relied on for which of its orbitals are filled.", "The gradients are those of the magnetic state, whose order, uneven filling of the orbitals or slight distortion can give a site a gradient or an asymmetry that the structure's symmetry forbids. Where it makes a site's atoms differ, the largest is given. Vzz runs from +9.7 to +11.5 at La, from −1.77 to −1.64 at Ag, from +9.5 to +13.2 at Pu, from +0.52 to +0.92 at O and from +17.0 to +18.4 at Te1. An NQR line leaves out the hyperfine field of that order, which would split it.", "The remaining notes are on the crystal's structure and ground state.", "The ground state's moments on plutonium are the spins alone, without the orbital moments that spin–orbit coupling brings. The real moments on plutonium, and their order, may be quite different, or they may vanish.", "In its magnetic order, a distortion shifts atoms by up to 0.03 Å, which is averaged out in the structure that is given.", "The ground state's band edges weren't searched for again with spin–orbit coupling, so its gap with that may be too wide."]}, "run_times": {"this_property": ["r²SCAN single point with electric field gradients, with its SCF unconverged (32 atoms, 60 k-points, spin-polarised): 32 min on 16 vCPUs (Intel Xeon).", "r²SCAN single point with electric field gradients, 2 runs (32 atoms, 60 k-points, spin-polarised): 4.5 to 20 min each on 16 vCPUs.", "Together these used 15 vCPU-hours."]}}